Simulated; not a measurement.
{"formula": "La6CO2N2", "space_group": "C2/m", "property": "Bader charges", "method": {"name": "r²SCAN, with Bader's analysis of the density", "program": "our DFT code", "known_error": "In our tests on over 100 crystals, our DFT code's and VASP's mean charges of an element differed by 0.01 e in the median, and by about 0.3 e at most, in perchlorates, where our DFT code's match a calculation with all the electrons."}, "notes": ["A Bader charge is not an oxidation state: in a salt it's usually smaller, and in an alloy it also counts how the atoms share the space.", "Our own script averages the atoms' charges, and gives any maximum of the density on a bond between two like atoms of a non-metal or metalloid to those atoms.", "Electrons between the atoms, as in an electride, count as an atom's unless the density has a maximum there.", "The remaining notes are on the crystal's structure and ground state.", "r²SCAN can give a metal moments that are too large, or that the real one lacks, and can choose the wrong order."], "caution": "The crystal's structure or ground state is in some doubt; see the notes after the results.", "structure": {"cell": {"a": 6.464, "b": 11.246, "c": 6.468, "beta": 109.4}, "sites": [["La", "4i", 0.2432, 0, 0.7636], ["La", "8j", 0.2403, 0.1755, 0.2419], ["C", "2a", 0, 0, 0], ["O", "4h", 0, 0.1619, 0.5], ["N", "4g", 0, 0.3284, 0]], "relaxed_in": "r²SCAN", "starting_structure": "a calculated one from the Alexandria database"}, "values": {"mean_charges_e": {"La": 1.46, "C": -2.02, "O": -1.47, "N": -1.83}, "mean_basin_volumes_Å3": {"La": 23.3, "C": 18.8, "O": 14.5, "N": 16.1}, "electrons_outside_the_atoms_per_formula_unit": 0.14}, "ground_state": {"method": "r²SCAN", "program": "our DFT code", "energy_above_hull_meV_per_atom": 39, "magnetic_order": "ferromagnetic", "kind_of_order_is_decided_in_this_method": false}, "notes_on_the_results": {"notes": ["The density has maxima away from the nuclei, whose 0.14 electrons per formula unit belong to no atom.", "The remaining notes are on the crystal's structure and ground state.", "The magnetic order is undecided, since a rougher run with opposed spins, which are slight within the atomic spheres, ended near or below parallel spins and wasn't followed up."]}, "run_times": {"this_property": ["Our DFT code, r²SCAN single point with Bader charges (11 atoms, 8×8×8 k-mesh, spin-polarised): 44 s on 16 vCPUs (AMD EPYC)."]}}